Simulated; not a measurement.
{"formula": "Ba3AlHO4", "space_group": "Pnma", "property": "lattice thermal conductivity", "of": {"temperature_K": 300}, "method": {"name": "the phonons' Boltzmann equation with three-phonon, four-phonon and isotope scattering, and wave-like tunnelling between branches, on forces from r²SCAN", "program": "The DFT code, phono3py 4.13 and FourPhonon 1.3, with our own scripts for the force constants", "known_error": "In our test of r²SCAN near 300 K on 44 crystals that are bonded in three dimensions, it lay typically 13% above single crystals' measured values and 50% above polycrystals', and one in ten was off by a factor of 2. None of those was a metal or a magnet, or held hydrogen."}, "notes": ["The conductivity is a mean over directions, for the perfect lattice as it is at 0 K, whether or not that survives to this temperature.", "The force constants were fitted to the forces in 40 randomly displaced supercells, with Born charges found by perturbation theory with r²SCAN.", "The strongest bonds set the cubic forces' share, which says little of a loosely held atom.", "The carriers' medians are weighted by the heat that each mode carries, and that of the free path needn't be the product of the other two. These medians follow whichever modes still carry the heat, so more scattering can raise them.", "Branches are counted from the lowest at each wavevector.", "The phonons' mesh has 125 wavevectors, and a listed mode's share of the heat is that of all its equivalent wavevectors together. The modes nearest Γ also stand for the longer waves that the mesh misses, so their shares, and those of the lowest frequencies, depend on the mesh.", "Tunnelling between branches is in the conductivity, and is left out of the shares of the heat and of the medians.", "Hydrogen's zero-point motion is large, and its effect on the force constants is left out. In our test, r²SCAN gave LiH 1.5 times its measured conductivity, and NaH 3 times a pressed pellet's.", "An element's sites are numbered in the order in which the structure lists them.", "Wavevectors q are in the reciprocal axes of the conventional cell.", "The remaining notes are on the crystal's structure and ground state.", "The gap in r²SCAN is typically 20 to 30% too narrow, by our tests."], "structure": {"cell": {"a": 10.483, "b": 8.173, "c": 7.255}, "sites": [["Ba", "4c", 0.0363, 0.25, 0.0982], ["Ba", "8d", 0.1649, 0.0256, 0.602], ["Al", "4c", 0.396, 0.25, 0.8105], ["O", "4c", 0.2316, 0.25, 0.8703], ["O", "4c", 0.4879, 0.25, 0.0163], ["O", "8d", 0.0725, 0.5659, 0.1944], ["H", "4c", 0.2696, 0.25, 0.3391]], "relaxed_in": "r²SCAN", "starting_structure": "a measured one from the Crystallography Open Database"}, "values": {"conductivity_W_per_m_K": 1.8, "conductivity_by_axis_W_per_m_K": {"a": 1.9, "b": 1.8, "c": 1.8}, "isotopically_pure_conductivity_W_per_m_K": 1.8, "conductivity_in_100_nm_grains_W_per_m_K": 1.4, "conductivity_by_axis_within_one_100_nm_grain_W_per_m_K": {"a": 1.4, "b": 1.4, "c": 1.4}, "frequency_below_which_heat_is_carried_in_100_nm_grains_cm-1": {"50%": 49, "90%": 203}, "percent_of_heat_by_the_lowest_three_branches_in_100_nm_grains": 67, "lattice_thermal_diffusivity_mm2_per_s": 0.96, "isochoric_heat_capacity_MJ_per_m3_K": 1.88, "heat_carriers": {"median_free_path_nm": 27, "median_speed_km_per_s": 2.4, "median_lifetime_ps": 9.1, "percent_of_heat_capacity_that_carries_half_the_heat": 0.56}, "frequency_below_which_heat_is_carried_cm-1": {"50%": 41, "90%": 132}, "percent_of_heat_by_frequency_cm-1": {"0 to 50": 67, "50 to 100": 19, "100 to 150": 4, "150 to 200": 2, "200 to 250": 2, "250 to 300": 0, "300 to 350": 1, "over 350": 4}, "percent_of_heat_by_branch": {"1": 28, "2": 23, "3": 25, "4": 2, "5": 1, "6": 1, "7 to 108": 21}, "modes_that_carry_the_most_heat": [{"branch": 3, "at": "q = (0, 0, 1/5)", "equivalent_wavevectors": 2, "frequency_cm-1": 39, "speed_km_per_s": 4.0, "lifetime_ps": 19, "percent_of_heat": 4.7}, {"branch": 3, "at": "q = (0, 1/5, 0)", "equivalent_wavevectors": 2, "frequency_cm-1": 40, "speed_km_per_s": 4.6, "lifetime_ps": 16, "percent_of_heat": 4.6}, {"branch": 3, "at": "q = (1/5, 0, 0)", "equivalent_wavevectors": 2, "frequency_cm-1": 29, "speed_km_per_s": 4.5, "lifetime_ps": 21, "percent_of_heat": 4.2}, {"branch": 2, "at": "q = (1/5, 0, 0)", "equivalent_wavevectors": 2, "frequency_cm-1": 17, "speed_km_per_s": 2.7, "lifetime_ps": 58, "percent_of_heat": 3.9}, {"branch": 3, "at": "q = (1/5, 0, 1/5)", "equivalent_wavevectors": 4, "frequency_cm-1": 49, "speed_km_per_s": 4.1, "lifetime_ps": 9.1, "percent_of_heat": 3.6}, {"branch": 1, "at": "q = (1/5, 1/5, 1/5)", "equivalent_wavevectors": 8, "frequency_cm-1": 32, "speed_km_per_s": 2.2, "lifetime_ps": 16, "percent_of_heat": 3.1}, {"branch": 3, "at": "q = (1/5, 1/5, 0)", "equivalent_wavevectors": 4, "frequency_cm-1": 49, "speed_km_per_s": 4.3, "lifetime_ps": 7.4, "percent_of_heat": 3.0}, {"branch": 1, "at": "q = (1/5, 0, 1/5)", "equivalent_wavevectors": 4, "frequency_cm-1": 27, "speed_km_per_s": 2.4, "lifetime_ps": 20, "percent_of_heat": 2.8}], "heat_capacity_weighted_anharmonic_linewidth_percent_of_frequency": 3.9, "cubic_forces_at_classical_thermal_displacements_percent_of_harmonic": 17, "four_phonon_percent_of_heat_carrying_phonons_scattering": 8, "tunnelling_percent_of_conductivity": 17}, "ground_state": {"method": "r²SCAN", "program": "dft", "energy_above_hull_meV_per_atom": 0, "magnetic_order": "none"}, "notes_on_the_results": {"notes": ["The conductivity would be 7% higher without four-phonon scattering, and unchanged in the relaxation-time approximation.", "Our own correction for the longest sound waves, which phono3py's mesh samples poorly, gives 16% of the conductivity.", "The grains' walls are taken to scatter every phonon. The conductivity in grains includes 0.31 W/(m K) of tunnelling, which was calculated again with the walls' scattering added to the modes' widths. The values by axis within one grain include tunnelling.", "Tunnelling isn't calculated again for the mean values without four-phonon scattering and with one isotope of each element, but is held at 0.31 W/(m K).", "By the fitted force constants, the lowest optical mode at Γ is 60 cm⁻¹, with 100% of its kinetic energy on Ba (96% on Ba2); and the lowest mode of the waves that double the cell, at q = (1/2, 0, 0), is 41 cm⁻¹, moving the atoms mostly along c, with 87% of its kinetic energy on Ba (59% on Ba2 and 28% on Ba1). A mode can be low because its atoms are heavy, so these shares needn't show which atom is held most loosely.", "A separate calculation of its harmonic spectrum, by frozen waves, found no imaginary mode at its own wavevectors."]}, "run_times": {"this_property": ["Drawing of randomly displaced supercells: 4 s on 4 vCPUs (AMD EPYC).", "r²SCAN single point, 44 runs: from 9 s (144 atoms, 1 k-point) to 49 s (180 atoms, 4 k-points) on 16 vCPUs (AMD EPYC), summing to 16 min.", "r²SCAN DFPT permittivity and Born charges with their ground state (36 atoms, 24 k-points, further k-points of its own for the field's response): 27 s on 16 vCPUs (AMD EPYC).", "phono3py and FourPhonon, phonon Boltzmann transport with three-phonon scattering and randomly sampled four-phonon processes, after a fit of force constants to given forces (36 atoms, 125 three-phonon q-points): 5.2 min on 16 vCPUs (Intel Xeon).", "Together these used 5.7 vCPU-hours."]}}